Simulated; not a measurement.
{"formula": "Ag4Zn", "space_group": "C2/m", "property": "electric field gradients and quadrupole couplings", "method": {"name": "r²SCAN", "program": "dft", "known_error": "In our tests on 74 crystals, 83 quadrupole couplings of various elements lay typically 10% from the measured ones, and within 25% four times in five, though small ones can be far off."}, "notes": ["The gradients are for atoms at rest. Vzz is the tensor's principal value of largest size. A coupling is the size of eQVzz/h, for the isotope's tabulated quadrupole moment Q (Stone, IAEA, INDC(NDS)-0833, 2021). A site's number counts its element's sites in the structure's order."], "caution": "Some of these results are doubtful; see the notes after them.", "structure": {"cell": {"a": 9.686, "b": 2.918, "c": 7.054, "beta": 123.46}, "sites": [["Ag", "4i", 0.2134, 0, 0.8036], ["Ag", "4i", 0.4093, 0, 0.6147], ["Zn", "2a", 0, 0, 0]], "relaxed_in": "r²SCAN", "starting_structure": "a calculated one from the Alexandria database"}, "values": {"sites": {"Ag1": {"Vzz_1e21_V_per_m2": 0.66, "asymmetry": 0.44}, "Ag2": {"Vzz_1e21_V_per_m2": -1.09, "asymmetry": 0.86}, "Zn": {"Vzz_1e21_V_per_m2": -1.22, "asymmetry": 0.69, "Vzz_axis": "at 46° to its shortest bond (to Ag)", "isotope": "67Zn", "quadrupole_coupling_size_MHz": 3.6, "highest_NQR_line_MHz": 1.0}}}, "ground_state": {"method": "r²SCAN", "program": "dft", "energy_above_hull_meV_per_atom": 10, "magnetic_order": "none"}, "notes_on_the_results": {"notes": ["At Zn, a coarser mesh of k-points changes the gradient by 5%.", "At Ag1 and Ag2, a coarser mesh of k-points may change the gradient by up to a quarter, or by 0.04 × 10²¹ V/m² where it is small.", "Where the asymmetry is near 1, Vzz's sign and axis say little."]}, "run_times": {"this_property": ["r²SCAN single point with electric field gradients, 2 runs (5 atoms): 15 s (2,400 k-points) and 18 s (5,070 k-points) on 16 vCPUs."]}}